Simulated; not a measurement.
{"formula": "Ca2NiPdZn", "space_group": "Imm2", "property": "Bader charges", "method": {"name": "r²SCAN, with Bader's analysis of the density", "program": "our DFT code", "known_error": "In our tests on over 100 crystals, our DFT code's and VASP's mean charges of an element differed by 0.01 e in the median, and by about 0.3 e at most, in perchlorates, where our DFT code's match a calculation with all the electrons."}, "notes": ["A Bader charge is not an oxidation state: in a salt it's usually smaller, and in an alloy it also counts how the atoms share the space.", "Our own script averages the atoms' charges, and gives any maximum of the density on a bond between two like atoms of a non-metal or metalloid to those atoms.", "Electrons between the atoms, as in an electride, count as an atom's unless the density has a maximum there."], "values": {"mean_charges_e": {"Ca": 1.31, "Ni": -0.92, "Pd": -1.34, "Zn": -0.36}, "mean_basin_volumes_Å3": {"Ca": 14.5, "Ni": 22.2, "Pd": 27.8, "Zn": 21.3}}, "structure": {"cell": {"a": 4.176, "b": 8.743, "c": 5.499}, "sites": [["Ca", "4d", 0, 0.3015, 0], ["Ni", "2a", 0, 0, 0.2478], ["Pd", "2a", 0, 0, 0.7339], ["Zn", "2b", 0, 0.5, 0.5161]], "relaxed_in": "r²SCAN", "starting_structure": "a calculated one from the Open Quantum Materials Database"}, "ground_state": {"method": "r²SCAN", "program": "our DFT code", "energy_above_hull_meV_per_atom": 6, "magnetic_order": "none"}, "run_times": {"this_property": ["Our DFT code, r²SCAN single point with Bader charges (5 atoms, 864 k-points): 32 s on 4 vCPUs (AMD EPYC)."]}}